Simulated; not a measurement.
{"formula": "SrMg2ZnIn4", "space_group": "R-3m", "property": "Bader charges", "method": {"name": "r²SCAN, with Bader's analysis of the density", "program": "our DFT code", "known_error": "In our tests on over 100 crystals, our DFT code's and VASP's mean charges of an element differed by 0.01 e in the median, and by about 0.3 e at most, in perchlorates, where our DFT code's match a calculation with all the electrons."}, "notes": ["Sites are numbered by element in the order of the structure's list, and are given only where an element's atoms differ by 0.05 e or more.", "A Bader charge is not an oxidation state: in a salt it's usually smaller, and in an alloy it also counts how the atoms share the space.", "Our own script averages the atoms' charges, and gives any maximum of the density on a bond between two like atoms of a non-metal or metalloid to those atoms.", "Electrons between the atoms, as in an electride, count as an atom's unless the density has a maximum there."], "values": {"mean_charges_e": {"Sr": 1.35, "Mg": 1.37, "Zn": -0.15, "In": -0.98}, "charges_of_unlike_sites_e": {"In1": -0.63, "In2": -1.34}, "mean_basin_volumes_Å3": {"Sr": 21.9, "Mg": 9.4, "Zn": 18.9, "In": 36.2}}, "structure": {"cell": {"a": 4.988, "c": 28.441}, "sites": [["Sr", "3a", 0, 0, 0], ["Mg", "6c", 0, 0, 0.2401], ["Zn", "3b", 0, 0, 0.5], ["In", "6c", 0, 0, 0.1301], ["In", "6c", 0, 0, 0.4012]], "relaxed_in": "r²SCAN", "starting_structure": "a calculated one from the Alexandria database"}, "ground_state": {"method": "r²SCAN", "program": "our DFT code", "energy_above_hull_meV_per_atom": 127, "magnetic_order": "none"}, "run_times": {"this_property": ["Our DFT code, r²SCAN single point with Bader charges (8 atoms, 500 k-points): 30 s on 4 vCPUs (Intel Xeon)."]}}